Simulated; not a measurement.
{"formula": "Na3Ba2SrAs2P", "space_group": "Amm2", "property": "relaxed structure and formation energy", "method": {"name": "r²SCAN+rVV10", "program": "dft"}, "notes": ["A learned potential took the relaxation's first steps, and DFT finished it. No distortion of lower symmetry was looked for, except any that an order of spins or orbitals brings, so the crystal may be unstable against one.", "The hull is built from a list of measured and predicted phases of these elements, in the same method. Most of those were relaxed by a learned potential and then loosely by DFT, which in a few left the potential's cell as it was.", "A label such as Na1 counts that element's sites, in the structure's order.", "Our list of phases has no other structure of this formula, so none was compared.", "The gap in r²SCAN+rVV10 is typically 20 to 30% too narrow, by our tests."], "structure": {"cell": {"a": 4.671, "b": 13.651, "c": 7.976}, "sites": [["Na", "2a", 0, 0, 0], ["Na", "4d", 0, 0.1179, 0.3615], ["Ba", "4e", 0.5, 0.2055, 0.0332], ["Sr", "2b", 0.5, 0, 0.6463], ["As", "4d", 0, 0.1613, 0.7368], ["P", "2b", 0.5, 0, 0.2482]], "relaxed_in": "r²SCAN+rVV10", "before_relaxation": {"source": "a calculated one from the Open Quantum Materials Database", "space_group": "Amm2", "cell": {"a": 4.7, "b": 13.789, "c": 8.073}, "sites": [["Na", "2a", 0, 0, 0], ["Na", "4d", 0, 0.1179, 0.3608], ["Ba", "4e", 0.5, 0.2046, 0.0348], ["Sr", "2b", 0.5, 0, 0.6457], ["As", "4d", 0, 0.1612, 0.737], ["P", "2b", 0.5, 0, 0.2472]]}}, "values": {"formation_energy_eV_per_atom": -1.045, "energy_above_hull_meV_per_atom": 9, "cohesive_energy_eV_per_atom": 3.21, "band_gap_eV": 1.37, "gap_is_direct": true, "least_direct_gap_eV": 1.37, "density_g_per_cm3": 4.0, "volume_Å3_per_atom": 28.26, "magnetic_order": "none", "dimensions_of_bonding": 3, "is_polar": true, "nearest_neighbours_Å": {"Na–P": 2.98, "Na–As": 3.04, "Sr–P": 3.18, "Ba–P": 3.29}, "neighbours": {"Na1": "2 As at 3.04 Å and 2 P at 3.06 Å [NaAs₂P₂ tetrahedron, angles 93 to 117°]", "Na2": "2 P at 2.98 Å and 2 As at 3.05 and 3.17 Å [NaP₂As₂ tetrahedron, angles 97 to 115°]", "Ba": "1 P at 3.29 Å and 4 As at 3.38 Å [BaPAs₄ square pyramid]", "Sr": "1 P at 3.18 Å and 4 As at 3.29 Å [SrPAs₄ square pyramid]", "As": "3 Na (1 at 3.04, 1 at 3.05 and 1 at 3.17 Å), 2 Sr at 3.29 Å and 4 Ba at 3.38 Å [AsNa₃Sr₂Ba₄ tricapped trigonal prism]", "P": "6 Na (4 at 2.98 and 2 at 3.06 Å), 1 Sr at 3.18 Å and 2 Ba at 3.29 Å"}, "shortest_distances_of_other_pairs_Å": {"Na–Na": 3.22, "Na–Ba": 3.62, "Na–Sr": 3.63}, "lowest_mixture_of_other_formulas": [{"formula": "NaBaAs", "space_group": "P-62m", "share_of_atoms": 0.667, "formation_energy_eV_per_atom": -1.082, "structure_is_by_analogy": true}, {"formula": "NaSrP", "space_group": "P-62m", "share_of_atoms": 0.333, "formation_energy_eV_per_atom": -0.997, "structure_is_from": "the Materials Project"}], "energy_above_that_mixture_meV_per_atom": 9}, "notes_on_the_results": {"notes": ["Through its 2 As and 2 P, each Na shares edges with 2 Na, 4 Ba and 2 Sr, and corners with 10 Na (Na–P/As–Na 99 to 145°), 4 Ba and 2 Sr. Through its 4 As and 1 P, Ba shares edges with 6 Na, 4 Ba and 2 Sr, and corners with 6 Na, 5 Ba (Ba–P/As–Ba 117 to 136°) and 5 Sr. Through its 4 As and 1 P, Sr shares edges with 6 Na, 4 Ba and 2 Sr, and corners with 6 Na and 10 Ba.", "The formation energy is relative to bcc Na, bcc Ba, fcc Sr (ferromagnetic in r²SCAN+rVV10, unlike the real metal; the moments lower that metal by about 8 meV per Sr atom), grey As and black P (measured enthalpies usually start from red P or else from white P, which lies higher).", "No moments survive from a start with parallel spins.", "The band gap is direct, at Γ."], "on_the_method": {"known_error": "On compounds with a large volume per atom in our tests, it missed measured formation enthalpies by 0.06 eV per atom and volumes by 1.7% on average. Its competing phases and elements may have used any of our builds. Put on one zero, their energies agreed within 0.13 meV per atom in nine of ten, but about one magnetic run in fifty ended in another state."}}, "run_times": {"relaxation_and_ground_state": ["The learned potential PET-MAD, first guess at the structure, which DFT may not use (9 atoms): 15 s on 4 vCPUs (Intel Xeon).", "r²SCAN+rVV10 single point, 2 runs (9 atoms): 17 s (144 k-points) and 20 s (45 k-points, spin-polarised) on 4 vCPUs (Intel Xeon).", "r²SCAN+rVV10 relaxation (9 atoms, 45 k-points, 5 steps): 28 s on 4 vCPUs (Intel Xeon).", "r²SCAN+rVV10 single point with band energies (9 atoms, 45 k-points, bands at 63 k-points): 5 s on 16 vCPUs (AMD EPYC).", "r²SCAN+rVV10 single point with band energies (9 atoms, 45 k-points, bands at 4 k-points): 13 s on 4 vCPUs (Intel Xeon).", "Together these used 7.5 vCPU-minutes."]}}